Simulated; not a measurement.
{"formula": "Cs2KBP2", "space_group": "C2/m", "property": "lattice thermal conductivity", "of": {"temperature_K": 600}, "method": {"name": "the phonons' Boltzmann equation with three-phonon, four-phonon and isotope scattering, and wave-like tunnelling between branches, on forces from r²SCAN+rVV10", "program": "The DFT code, phono3py 4.13 and FourPhonon 1.3, with our own scripts for the force constants", "known_error": "In our tests near 300 K, some in PBEsol, crystals that were too anharmonic for this method or had imaginary modes came out at 0.3 to 4 times the measured value."}, "notes": ["Cs and K are ordered here on sites with like surroundings, over which a real sample may mix them at random. The conductivity is the ordered model's. Scattering by disorder is left out, so the disordered alloy's may be several times lower, above all where it mixes unlike masses.", "An element's sites are numbered in the order in which the structure lists them.", "Wavevectors q are in the reciprocal axes of the conventional cell.", "The remaining notes are on the crystal's structure and ground state.", "The gap in r²SCAN+rVV10 is typically 20 to 30% too narrow, by our tests."], "caution": "Some of these results are doubtful; see the notes after them.", "structure": {"cell": {"a": 13.274, "b": 5.456, "c": 13.108, "beta": 119.03}, "sites": [["Cs", "4i", 0.3213, 0, 0.4083], ["Cs", "4i", 0.4846, 0, 0.8202], ["K", "4i", 0.2032, 0, 0.8643], ["B", "2a", 0, 0, 0], ["B", "2c", 0, 0, 0.5], ["P", "4i", 0.0288, 0, 0.3812], ["P", "4i", 0.1523, 0, 0.085]], "relaxed_in": "r²SCAN+rVV10", "starting_structure": "a calculated one from the Alexandria database"}, "values": {"conductivity_W_per_m_K": null}, "ground_state": {"method": "r²SCAN+rVV10", "program": "dft", "energy_above_hull_meV_per_atom": 14, "magnetic_order": "none"}, "notes_on_the_results": {"notes": ["The conductivity isn't settled, since in displacements as large as thermal motion's at 600 K the cubic forces are 32.1% of the harmonic ones, and we trust force constants of the lattice at rest only up to 30%. The fitted force constants give no imaginary phonon.", "Its phonons' widths are on average 20.6% of their frequencies, counting none as over 100%, where we trust this perturbation theory only up to 8%. Without four-phonon scattering, whose calculated rates are unsure once they are so high, the mean width would be 8.0%. The solution itself came to 0.36 W/(m K), as a mean over directions. That and the figures below may be far off, and count as no values. In our tests, crystals that were too anharmonic mostly came out at 0.4 to 0.9 times their measured conductivities, but CuI at 4 times. The force constants were fitted to the forces in 118 randomly displaced supercells, with Born charges found by perturbation theory with r²SCAN.", "By direction, the solution came to 0.39 W/(m K) along a, 0.33 along b and 0.35 along c.", "The heat capacity is 1.15 MJ/(m³ K). In displacements as large as classical thermal motion's, the cubic forces are 32% of the harmonic ones. The strongest bonds set that figure, which says little of a loosely held atom. Over all the modes, most of which carry little heat, the phonons' widths are on average 20.6% of their frequencies, and would be 8.0% without four-phonon scattering. Four-phonon collisions make 34% of the scattering of those that carry the heat.", "Half of the heat is carried by phonons below 22 cm⁻¹, and nine tenths below 89, in a spectrum that reaches 1159 and whose widest gap runs from 498 to 1124. Half is carried by free paths of over 4.0 nm, in modes that hold 0.70% of the heat capacity. Half is carried by phonons that are faster than 1.4 km/s, and half by those that live longer than 2.6 ps. These medians follow whichever modes still carry the heat, so more scattering can raise them.", "By frequency, in steps of 20 cm⁻¹ from zero, the shares of the heat are 44, 33, 9, 4, 2, 2 and 2%, with 5% above 140. By branch, counted from the lowest at each wavevector, the first 6 carry 20, 24, 25, 4, 4 and 3%, and the other 30 together 20%.", "These are the 8 modes with the largest shares of the heat on this mesh of 750 wavevectors, each with its number of equivalent wavevectors, its frequency, speed and lifetime, and their joint share: branch 3 at q = (0, 1/15, 0), ×2, 13 cm⁻¹, 3.2 km/s, 15 ps, 4.3%; branch 3 at q = (1/5, 0, −1/5), ×2, 17 cm⁻¹, 2.9 km/s, 11 ps, 3.7%; branch 2 at q = (1/5, 1/15, −1/5), ×4, 13 cm⁻¹, 1.7 km/s, 13 ps, 2.5%; branch 2 at q = (0, 0, 1/5), ×2, 10 cm⁻¹, 1.6 km/s, 23 ps, 2.5%; branch 3 at q = (1/5, 1/15, −1/5), ×4, 22 cm⁻¹, 2.8 km/s, 4.5 ps, 2.3%; branch 2 at q = (0, 1/15, 1/5), ×4, 12 cm⁻¹, 1.6 km/s, 12 ps, 2.1%; branch 3 at q = (1/5, 0, 0), ×2, 16 cm⁻¹, 2.6 km/s, 7.6 ps, 2.1%; branch 3 at q = (0, 0, 1/5), ×2, 17 cm⁻¹, 2.8 km/s, 6.1 ps, 1.9%. The modes nearest Γ also stand for the longer waves that the mesh misses, so their shares, and those of the lowest frequencies, depend on the mesh. The four-phonon rates are sampled at random, so the lifetime and share of a mode that is scattered mostly that way can be far off.", "It would be 22% higher without four-phonon scattering, the same with one isotope of each element, and the same by relaxation times, which treat every collision as resisting the flow. Tunnelling between modes gives 63% of it, or 0.23 W/(m K), which is left out of the shares of the heat above. Our own correction for the longest sound waves, which phono3py's mesh samples poorly, gives 5% of the conductivity. In grains of 100 nm, whose walls scatter every phonon, it is 0.35 W/(m K), or 97% as much. That includes 0.23 W/(m K) of tunnelling, which was calculated again with the walls' scattering added to the modes' widths. Of the heat in those grains, tunnelling aside, half is carried below 23 cm⁻¹ and nine tenths below 102, and the lowest three branches carry 66%. With tunnelling, the conductivity within such a grain is 0.39 W/(m K) along a, 0.31 along b and 0.34 along c. Tunnelling isn't calculated again for the mean values without four-phonon scattering and with one isotope of each element, but is held at 0.23 W/(m K).", "By the fitted force constants, the lowest optical mode at Γ is 34 cm⁻¹, with 95% of its kinetic energy on Cs (89% on Cs2); and the lowest mode of the waves that double the cell, at q = (0, 0, 1/2), is 21 cm⁻¹, moving the atoms mostly along a, with 74% of its kinetic energy on Cs (70% on Cs2), 14% on K and 11% on P. Under 40 cm⁻¹ the fit can be off by tens of cm⁻¹, and can hide a weak instability. A mode can be low because its atoms are heavy, so these shares needn't show which atom is held most loosely.", "At 600 K its phonons are strongly damped. Heat then also shifts their frequencies, which is left out, and can change the value by a third or more. The widths and the four-phonon share may be too high, and the conductivity too low, since the crystal has stiff bonds, with phonons up to 1159 cm⁻¹, and where such bonds swing, as in a molecular ion, this method can overstate four-phonon scattering.", "A separate calculation of its harmonic spectrum, by frozen waves, found no imaginary mode at its own wavevectors."]}, "run_times": {"this_property": ["Drawing of randomly displaced supercells: 2 s on 4 vCPUs (AMD EPYC).", "r²SCAN+rVV10 single point, 122 runs: from 7 s (36 atoms, 6 k-points) to 45 s (60 atoms, 8 k-points) on 16 vCPUs (Intel Xeon), summing to 38 min.", "r²SCAN DFPT permittivity and Born charges with their ground state (12 atoms, 40 k-points, further k-points of its own for the field's response): 23 s on 16 vCPUs (Intel Xeon).", "phono3py and FourPhonon, phonon Boltzmann transport with three-phonon scattering and randomly sampled four-phonon processes, after a fit of force constants to given forces (12 atoms, 750 three-phonon q-points): 5.5 min on 16 vCPUs (AMD EPYC).", "Together these used 12 vCPU-hours."]}}